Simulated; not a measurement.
{"formula": "FeRhNbO6", "space_group": "P4_2nm", "property": "relaxed structure and formation energy", "method": {"name": "r²SCAN+U (U = 2.5 eV on Fe)", "program": "dft", "known_error": "On oxides and halides with a U in our tests, it missed measured formation enthalpies by 0.03 eV per atom and volumes by 1% on average. Its competing phases and elements may have used any of our builds. Put on one zero, their energies agreed within 0.13 meV per atom in nine of ten, but about one magnetic run in fifty ended in another state."}, "notes": ["A learned potential took the relaxation's first steps, and DFT finished it. No distortion of lower symmetry was looked for, except any that an order of spins or orbitals brings, so the crystal may be unstable against one.", "The hull is built from a list of measured and predicted phases of these elements, in the same method. Most of those were relaxed by a learned potential and then loosely by DFT, which in a few left the potential's cell as it was.", "The energies of the metals with a U, and of O₂, F₂ and Cl₂, each have a shift that is fitted to measured formation enthalpies.", "A label such as O1 counts that element's sites, in the structure's order.", "Our list of phases has no other structure of this formula, so none was compared.", "Its gap is called direct or indirect in the zone of the magnetic cell, which is twice as large as the crystal's primitive cell and folds its bands.", "The calculation leaves out spin–orbit coupling, which is strong on Rh, and can change or remove the moments, and with them the order and any gap.", "r²SCAN+U can choose the wrong magnetic order, or give one to a crystal that really has none."], "caution": "Some of these results are doubtful; see the notes after them.", "values": {"formation_energy_eV_per_atom": -1.913, "energy_above_hull_meV_per_atom": 88, "band_gap_eV": 0.08, "gap_is_direct": false, "least_direct_gap_eV": 0.26, "density_g_per_cm3": 5.86, "volume_Å3_per_atom": 10.94, "magnetic_order": "antiferromagnetic", "kind_of_order_is_decided_in_this_method": false, "net_moment_μB_per_formula_unit": 0.0, "dimensions_of_bonding": 3, "is_polar": true, "nearest_neighbours_Å": {"Nb–O": 1.96, "Rh–O": 1.96, "Fe–O": 1.98}, "neighbours": {"Fe": "6 O (2 at 1.98, 2 at 2.01 and 2 at 2.05 Å) [FeO₆ octahedron, angles 80 to 100°]", "Rh": "6 O (2 at 1.96, 2 at 1.98 and 2 at 2.02 Å) [RhO₆ octahedron, angles 80 to 99°]", "Nb": "6 O (2 at 1.96, 2 at 1.99 and 2 at 2.01 Å) [NbO₆ octahedron, angles 82 to 98°]", "O1": "1 Rh at 1.98 Å, 1 Nb at 1.99 Å and 1 Fe at 2.01 Å", "O2": "1 Nb at 1.96 Å, 1 Fe at 1.98 Å and 1 Rh at 2.02 Å", "O3": "1 Rh at 1.96 Å, 1 Nb at 2.01 Å and 1 Fe at 2.05 Å"}, "shortest_distances_of_other_pairs_Å": {"Rh–Nb": 3.02, "Fe–Rh": 3.05, "Fe–Nb": 3.09}, "lowest_mixture_of_other_formulas": [{"formula": "FeNbO4", "space_group": "P2/c", "share_of_atoms": 0.667, "formation_energy_eV_per_atom": -2.474, "structure_is_from": "the Materials Project"}, {"formula": "RhO2", "space_group": "P4_2/mnm", "share_of_atoms": 0.333, "formation_energy_eV_per_atom": -1.055, "structure_is_from": "the Materials Project"}], "energy_above_that_mixture_meV_per_atom": 88}, "structure": {"cell": {"a": 4.637, "c": 9.157}, "sites": [["Fe", "2a", 0, 0, 0], ["Rh", "2a", 0, 0, 0.3327], ["Nb", "2a", 0, 0, 0.6627], ["O", "4c", 0.1971, 0.1971, 0.1688], ["O", "4c", 0.1974, 0.1974, 0.502], ["O", "4c", 0.201, 0.201, 0.8291]], "relaxed_in": "r²SCAN+U (U = 2.5 eV on Fe)", "before_relaxation": {"source": "a calculated one from the Alexandria database", "space_group": "P4_2nm", "cell": {"a": 4.71, "c": 9.235}, "sites": [["Fe", "2a", 0, 0, 0], ["Rh", "2a", 0, 0, 0.3328], ["Nb", "2a", 0, 0, 0.6648], ["O", "4c", 0.1948, 0.1948, 0.1677], ["O", "4c", 0.1976, 0.1976, 0.502], ["O", "4c", 0.1998, 0.1998, 0.8291]]}}, "notes_on_the_results": {"notes": ["Through its 6 O, Fe shares edges with 1 Rh and 1 Nb, and corners with 4 Rh and 4 Nb. Through its 6 O, Rh shares edges with 1 Fe and 1 Nb, and corners with 4 Fe and 4 Nb. Through its 6 O, Nb shares edges with 1 Fe and 1 Rh, and corners with 4 Fe and 4 Rh.", "The formation energy is relative to Fe's fitted energy, fcc Rh, bcc Nb and O₂'s fitted energy.", "The magnetic order is undecided, since the lowest states are too close to rank with confidence.", "Occupations of the d shells' natural orbitals, out of 1 for each spin, with U = 2.5 eV on Fe: Fe, majority 1.00, 0.99 × 3, 0.98 and minority 0.26 × 2, 0.11, 0.10, 0.05.", "The electrons with a U may settle in several states, and this is the lowest that a search found in this cell.", "The crystal has moments on Rh, which has no U, and in our tests on such compounds so narrow a gap in r²SCAN+U was typically a seventh of HSE06's."]}, "run_times": {"relaxation_and_ground_state": ["The learned potential PET-OMat, first guess at the structure, which DFT may not use (18 atoms): 13 s on 4 vCPUs (AMD EPYC).", "r²SCAN+U single point, 12 runs: from 14 s (36 atoms, 16 k-points, spin-polarised, light settings) to 40 s (18 atoms, 128 k-points, spin-polarised, light settings) on 4 vCPUs (AMD EPYC), summing to 5.6 min.", "r²SCAN+U single point, 14 runs (spin-polarised): from 19 s (36 atoms, 75 k-points, light settings) to 2.9 min (36 atoms, 256 k-points) on 16 vCPUs (AMD EPYC), summing to 9.9 min.", "r²SCAN+U search for the lowest filling of the orbitals, 2 runs (spin-polarised, light settings): 33 s (36 atoms, 9 k-points) and 55 s (18 atoms, 18 k-points) on 4 vCPUs (AMD EPYC).", "r²SCAN+U relaxation, 5 runs (spin-polarised): from 33 s (18 atoms, 192 k-points, 6 steps) to 5.7 min (36 atoms, 120 k-points, 11 steps) on 16 vCPUs (AMD EPYC), summing to 8.7 min.", "r²SCAN+U single point (18 atoms, 75 k-points, spin-polarised): 51 s on 4 vCPUs (AMD EPYC).", "r²SCAN+U single point with band energies, 2 runs (36 atoms, 256 k-points, spin-polarised): 69 s (bands at 20 k-points) and 1.7 min (bands at 66 k-points) on 16 vCPUs (AMD EPYC).", "Together these used 6.2 vCPU-hours."]}}